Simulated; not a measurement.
{"formula": "LuNbO4", "space_group": "C2/c", "property": "point defect", "of": {"defect": "Zr on Lu's site"}, "method": {"name": "r²SCAN supercell at one k-point, searched from several starting structures in PBEsol, corrected for its size, and set against HSE06's band edges", "program": "VASP 6.6.1, with our DFT code for the band edges and the permittivity, and pydefect 0.10.1 for the correction", "known_error": "Twenty donors' levels were 0.15 eV from measured ones on average, but the seven deeper than 0.1 eV were 0.4 off and the worst 1.4; formation energies were 0.5 eV off for Schottky and Frenkel pairs, nearly all in halides, and a like calculation of neutral oxygen vacancies was 0.8 eV off."}, "notes": ["Charges from +1 to −1 were calculated, in a supercell of 60 atoms whose images lie 9.7 Å apart. There, at one mean-value k-point, away from Γ, VASP relaxed eight defect structures with PBEsol, and then, with r²SCAN, the best at each charge that the defect held. A relaxation stops, often at its first step in the second functional, once it is predicted to gain under 4 meV more in the first or 8 meV in the second, and that gain is counted. One that runs out of steps may have up to 50 meV left. The size correction (after Kumagai and Oba) uses a static permittivity of 14 to 30 by axis.", "Only the nearest neighbours are listed, so longer bonds may be left out. In such a compound of Nb, HSE06's gap may be too wide as well as too narrow, and the levels' depths err with it. The edges' error also passes into the formation energies of charged states, and of those with a shallow or localised carrier.", "The remaining notes are on the crystal's structure and ground state.", "In a wide-gap oxide of Ti, V, Nb, Ta, Mo or W, the gap in r²SCAN is typically 0 to 15% below the measured edge of absorption, by our tests."], "caution": "Some of these results are doubtful; see the notes after them.", "values": {"host_band_gap_eV": 5.23, "stable_charges": [1, 0], "further_charges_may_be_stable": true, "transition_levels": [{"charges": "+1/0", "above_valence_band_eV": 4.24, "below_conduction_band_eV": 0.99, "kind": "electron localised at the defect"}], "formation_energy_with_fermi_level_at_valence_band_top_eV": {"+1": -3.82, "0": 0.42}, "formation_energy_with_fermi_level_in_mid_gap_eV": -1.21, "growth_for_these_energies": {"favours_the_defect": "most", "chemical_potentials_from_elements_at_0_K_eV": {"Zr": -3.61, "Lu": -4.56}, "in_equilibrium_with": ["solid NbO₂ from the Materials Project", "solid ZrO₂ from the Materials Project"]}, "unpaired_electrons": {"+1": 0, "0": 1}, "capture_of_a_carrier": {"charge_before": 0, "captures": "hole", "zero_phonon_line_eV": 4.24, "relaxation_energy_eV": 0.85, "mean_phonon_energy_meV": 78, "huang_rhys_factor": 10.8, "classical_barrier_to_nonradiative_capture_eV": 3.4, "emission_peak_if_radiative_eV": 3.39, "emission_width_at_300_K_eV": 0.64}}, "structure": {"cell": {"a": 7.014, "b": 10.833, "c": 5.054, "beta": 132.17}, "sites": [["Lu", "4e", 0, 0.1282, 0.25], ["Nb", "4e", 0, 0.6097, 0.25], ["O", "8f", 0.1651, 0.2881, 0.6631], ["O", "8f", 0.2499, 0.0324, 0.793]], "relaxed_in": "r²SCAN", "starting_structure": "a calculated one from the Materials Project"}, "ground_state": {"method": "r²SCAN", "program": "our DFT code", "energy_above_hull_meV_per_atom": 0, "magnetic_order": "none"}, "notes_on_the_results": {"notes": ["Aligned by the mean electrostatic potential, HSE06's valence-band top lies 0.73 eV below r²SCAN's, and its conduction-band bottom 0.45 eV above r²SCAN's, whose gap is 4.04 eV with the supercell's settings. Unless it is said below, a deep level stays put while those edges move, so its depth changes by that edge's shift.", "At the level (+1/0) the electron is localised on a single Nb (one with 6 O neighbours). Its energy is taken from the orbital that it fills, in the distorted cell with that orbital empty, since r²SCAN would spread it out, and moves with the conduction-band bottom from r²SCAN to HSE06. It isn't known whether the defect can turn negative, since no starting structure put a second electron into the first one's distortion.", "At a charge of +1, it has 8 O at 2.16 to 2.31 Å, where Lu had 8 O at 2.27 to 2.37 Å. At a charge of 0 the defect has the localised electron. 76% of its orbital is on one Nb. The Nb's 6 bonds to O, of 1.87 to 2.50 Å, lengthen by between 0.00 and 0.08 Å.", "At a charge of 0 the defect can capture a hole from the valence-band top, which frees 4.24 eV. The atoms then move, by 1.6 amu^½ Å in mass-weighted distance, and give 0.85 eV to phonons, so the emission peaks at 3.39 eV. Of that relaxation, 0.31 eV is the correction for the cell's size, mostly for the ions' polarisation beyond it. The motion and its forces are only those within the cell. By the forces that set off that motion, the phonons' mean energy is 78 meV, and so the Huang–Rhys factor is 11. That makes the band 0.61 eV wide at half its height in the cold, and 0.64 eV at 300 K. The two states' parabolas cross 3.4 eV up, which is the classical barrier to capture without light. Any error in HSE06's gap passes into these energies. Stiff modes rule the phonons' mean energy, so the Huang–Rhys factor is a lower bound. The hole is taken from its band's edge, though by this method it first traps itself in this crystal, by 0.30 eV, which would lower the zero-phonon line by as much. In our tests in GaN, this method's emission peaks were 0.15 to 0.9 eV too low.", "Where Zr has a partly filled d or f shell, its levels are less sure, since r²SCAN misplaces such a shell. At a charge of −1 the extra electrons spread widely from each of the search's usual starting structures that settled in PBEsol, whose conduction band lies too low. A DX centre isn't ruled out.", "By this method an electron also traps itself in the perfect crystal, by 0.65 eV, so no more than the rest of its depth binds it to the defect.", "O₂ is taken as no richer than at 1000 K and 1 bar, and all else is at 0 K. With the Fermi level less than 3.82 eV above the valence-band top its energy is below zero, so it would form until it had pushed the Fermi level back."]}, "run_times": {"this_property": ["Our DFT code, r²SCAN single point (12 atoms, 75 k-points): 7 s on 4 vCPUs (AMD EPYC).", "Our DFT code, HSE06 single point with band energies (12 atoms, 45 k-points, bands at 6 k-points): 54 s on 16 vCPUs (AMD EPYC).", "Our DFT code, r²SCAN single point with band energies (12 atoms, 128 k-points, bands at 4 k-points): 8 s on 4 vCPUs (AMD EPYC).", "Our DFT code, r²SCAN DFPT Γ-point phonons, permittivity and Born charges with their ground state (12 atoms, 75 k-points, further k-points of its own for the field's response): 22 s on 16 vCPUs (AMD EPYC).", "pydefect, finite-size charge corrections, 16 runs: 2 to 3 s each on 4 vCPUs, summing to 35 s.", "Its runs, timed or not, include those on the perfect crystal, and any on an element, but not those behind its hull of competing phases."]}}